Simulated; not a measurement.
{"subject": "AlAs with Ge on 1.56% of the As sites (3.4×10²⁰ cm⁻³)", "series": ["Dopants on 1.56% of the As sites of AlAs (3.4×10²⁰ cm⁻³)", "Ge on As in AlAs"], "host": {"name": "AlAs", "space_group": "F-43m", "conventional_vectors_ang": {"a": [5.679, 0.0, 0.0], "b": [0.0, 0.0, 5.679], "c": [0.0, -5.679, 0.0]}, "about": "Its lattice was relaxed beforehand in our DFT code, with r²SCAN.", "conduction_edge_at": "X", "valence_edge_at": "Γ"}, "cell": {"about": "One neutral dopant in a periodic cell with the undoped lattice, so the dopants form an ordered array, all of them substitutional, with no pairs, clusters or compensating defects. It doesn't show whether so much can be dissolved, or how much of it would be active in a real sample. In particular, one neutral dopant can't form a negative DX centre by taking another's electron.", "formula": "Al64As63Ge", "nearest_dopants_apart_ang": 16.1, "vectors_ang": [[0.0, 11.357, 11.357], [11.357, 0.0, 11.357], [11.357, 11.357, 0.0]]}, "structure": {"method": "r²SCAN in VASP 6.6.1 (our patched build), on a k-mesh of 3×3×3, through Γ, with our own optimiser. PBEsol first relaxed 6 starts with no symmetry in a cell of 64 atoms: the dopant on its site, with its neighbours moved out or in, with a bond broken in either of two ways, and shaken. r²SCAN then relaxed the lowest few there, each with the symmetry that it nearly had, and the best once more with no symmetry and a bond stretched. The lowest, and up to three others that might be lower at this concentration, were then relaxed in this cell. A form with less symmetry is taken only if it's lower by about 0.03 eV. In r²SCAN, a dopant whose valence differs from the replaced atom's began with a moment, and unless one is given lost it, or was lower without it. A hybrid's own relaxation, which wasn't run, might trap a carrier that this leaves free.", "site": "As site, beside 4 Al", "point_group": "-43m", "keeps_the_site's_symmetry": true, "dopant's_move_ang": 0.0, "bonds_ang": ["Al 2.442", "Al 2.442", "Al 2.442", "Al 2.442"], "the_replaced_atom's_bonds_ang": ["Al 2.459", "Al 2.459", "Al 2.459", "Al 2.459"], "atoms_near_the_dopant_ang": ["Ge 0.000 0.000 0.000", "Al -1.410 -1.410 -1.410", "Al 1.410 1.410 -1.410", "Al 1.410 -1.410 1.410", "Al -1.410 1.410 1.410", "As 2.846 2.846 -0.003", "As -2.846 -2.846 -0.003", "As 2.846 -0.003 2.846", "As 0.003 -2.846 2.846", "As -2.846 -0.003 -2.846", "As 0.003 2.846 -2.846", "As -0.003 2.846 2.846", "As -2.846 0.003 2.846", "As -2.846 2.846 0.003", "As -0.003 -2.846 -2.846", "As 2.846 0.003 -2.846", "As 2.846 -2.846 0.003"]}, "lattice_strain": {"method": "r²SCAN in VASP 6.6.1 (our patched build): the doped cell's stress, less the undoped cell's and corrected for the plane waves' cutoff and the forces left on its atoms, over the host's stiffness. This is the strain that would free the cell, to first order, averaged over the dopant's orientations. It includes the free carriers' own effect. The bands below are at the undoped lattice, and the gap's further change is the undoped host's under this strain, in r²SCAN.", "known_error": "Against measured lattices, for 17 dopants in Si, Ge, diamond, GaAs, GaSb and two oxides, the median error in the strain over the dopants' density was 0.25 Å³, or 9%, with every sign right, which passed our check. In those oxides, Nb's in SrTiO₃ was 1% too large, and Sn's in In₂O₃ 37% too small. It has no layered host.", "mean_linear_strain_percent": 0.034, "linear_strain_over_the_dopants'_density_ang3": 1.01, "gap's_further_change_eV": 0.002}, "bands": {"method": "Each method is a self-consistent run in VASP 6.6.1 (our patched build) on the structure above, with a Gaussian smearing of 0.08 eV and no spin–orbit coupling. Our own script unfolds its orbitals by projecting them on the host's Bloch states. A doped cell's band edge is where most of the weight of the host's edge state has gone, so the dopant's own states may lie in the gap beyond it. Where the dopant splits degenerate states, an edge or valley is the mean of those that fold onto one k-point of the cell. Changes are from the same cell with no dopant, and an edge's own shift is against the mean potential at the cores of the host's atoms beyond the dopant's neighbours. A share on an atom is that of the weight within all the atoms' spheres. Carriers count as free where over half of their orbital (or 35%, if that gives a whole number of them) lies on the host's few states nearest the edge, or nearly all on its nearest dozen, and the edge itself holds some. Two filled orbitals that share one such state evenly count as one. The plane waves reach 430 eV, with the PAW files Al_GW, As_GW and Ge_d_GW. Levels are from the doped cell's valence edge, and their ranges are over the k-points that were run. The dopant's own are the states with over a quarter of their weight on it, within the energies that were looked at. For these levels, an edge that isn't well defined is taken as the undoped cell's, aligned by the potential at the cores, or, in a cell with no free carriers or partly filled band, as its lowest empty level, if that is higher.", "known_error": "Which of a dopant's carriers are bound, and its own levels, weren't checked against measurements, and one dopant in a cell can't be a mixture of charge states. Mo on 6.25% of In₂O₃'s In sites has no free electrons here in HSE06, though measured Mo-doped films have 2 to 5×10²⁰ cm⁻³. In our tests on F in ZnO and Al in Si, a cutoff of 620 eV with finer grids moved the meta-GGAs' change of gap, Fermi level and mass by at most 1%. For Al in 54 atoms of Si, a finer k-mesh moved HSE06's by 3%, 1% and under 1%. The array's shape matters. For 147 dopants in two shapes of cell, scaled to one concentration, r²SCAN's change of gap differed by a median of 0.012 eV (28% of it), and for one in ten by over 0.04 eV, or more than its own size.", "r²SCAN, a meta-GGA": {"k_mesh": "3×3×3, through Γ", "spin": "It was started with a moment, and lost it.", "outcome": "The dopant mixes so strongly with the host's valence band that its holes are neither clearly free nor clearly bound, so they are given no number, Fermi level or mass.", "undoped_gap_eV": 1.808, "conduction_edge": {"shift_eV": 0.021, "weight_kept_percent": 100, "on_the_dopant_percent": 0.5}, "valence_edge": {"note": "It isn't well defined, since the dopant spreads its weight over levels that lie well apart.", "split_between": [{"shift_eV": -0.181, "weight_percent": 32}, {"shift_eV": 0.15, "weight_percent": 68}]}, "valence_band_at_the_level_that_one_hole_for_each_dopant_would_reach": {"slope_over_the_undoped_band's": 0.82, "at_each_pair_of_k_points": [0.83, 0.83, 0.82, 0.81], "with_only_the_seven_nearest_put_down_to_the_array": 0.85, "with_the_array's_own_slowing": 0.63, "weight_kept_percent": 58, "on_the_dopant_percent": 16.0, "mostly_in_its_shell": "p", "on_the_replaced_atom_when_undoped_percent": 1.3}, "impurity_bands_in_the_gap": [{"mean_eV": 0.08, "range_eV": [0.05, 0.15], "filled_percent": 70, "on_the_dopant_percent": 17, "on_its_neighbours_percent": 9, "can_hold_electrons": 2}], "energies_looked_at_eV": [-0.9, 3.7], "notes": ["It may also have a state with a moment, as another method does. Their energies weren't compared."]}, "TASK, a meta-GGA made for band gaps": {"k_mesh": "3×3×3, through Γ", "spin": "It was started with a moment, and the array's moments are all parallel. An edge's level is the two spins' mean.", "outcome": "The dopant mixes so strongly with the host's valence band that its holes are neither clearly free nor clearly bound, so they are given no number, Fermi level or mass.", "undoped_gap_eV": 2.451, "conduction_edge": {"shift_eV": 0.02, "weight_kept_percent": 100, "on_the_dopant_percent": 0.5, "minority_spin_over_majority_eV": 0.001}, "valence_edge": {"note": "It isn't well defined, since the dopant spreads its weight over levels that lie well apart.", "split_in_the_minority_spin_between": [{"shift_eV": -0.164, "weight_percent": 40}, {"shift_eV": 0.196, "weight_percent": 59}]}, "valence_band_at_the_level_that_one_hole_for_each_dopant_would_reach": {"slope_over_the_undoped_band's": 0.79, "at_each_pair_of_k_points": [0.8, 0.8, 0.79], "with_only_the_seven_nearest_put_down_to_the_array": 0.81, "with_the_array's_own_slowing": 0.6, "weight_kept_percent": 55, "on_the_dopant_percent": 19.0, "mostly_in_its_shell": "p", "on_the_replaced_atom_when_undoped_percent": 1.3}, "impurity_bands_in_the_gap": [{"spin": "majority", "mean_eV": 0.08, "range_eV": [0.04, 0.15], "filled_percent": 84, "on_the_dopant_percent": 18, "on_its_neighbours_percent": 9, "can_hold_electrons": 1}, {"spin": "minority", "mean_eV": 0.13, "range_eV": [0.1, 0.2], "filled_percent": 56, "on_the_dopant_percent": 21, "on_its_neighbours_percent": 10, "can_hold_electrons": 1}], "dopant's_own_levels": [{"shell": "p", "lies": "in the valence band", "spin": "minority", "mean_eV": -0.13, "range_eV": [-0.2, -0.05], "filled_percent": 100, "on_the_dopant_percent": 29}], "energies_looked_at_eV": [-1.0, 4.6]}, "LAK, a meta-GGA made for gaps and bonding": {"k_mesh": "3×3×3, through Γ", "spin": "It was started with a moment, and the array's moments are all parallel. An edge's level is the two spins' mean.", "outcome": "The dopant mixes so strongly with the host's valence band that its holes are neither clearly free nor clearly bound, so they are given no number, Fermi level or mass.", "moment_bohr_magnetons": {"in_the_dopant's_sphere": 0.08, "in_its_neighbours'": 0.03}, "undoped_gap_eV": 2.168, "conduction_edge": {"shift_eV": 0.02, "weight_kept_percent": 100, "on_the_dopant_percent": 0.5, "minority_spin_over_majority_eV": 0.0}, "valence_edge": {"note": "It isn't well defined, since the dopant spreads its weight over levels that lie well apart.", "split_in_the_minority_spin_between": [{"shift_eV": -0.163, "weight_percent": 38}, {"shift_eV": 0.187, "weight_percent": 61}]}, "valence_band_at_the_level_that_one_hole_for_each_dopant_would_reach": {"slope_over_the_undoped_band's": 0.81, "at_each_pair_of_k_points": [0.81, 0.81, 0.8], "with_only_the_seven_nearest_put_down_to_the_array": 0.82, "with_the_array's_own_slowing": 0.62, "weight_kept_percent": 57, "on_the_dopant_percent": 17.0, "mostly_in_its_shell": "p", "on_the_replaced_atom_when_undoped_percent": 1.3}, "impurity_bands_in_the_gap": [{"spin": "majority", "mean_eV": 0.06, "range_eV": [0.02, 0.13], "filled_percent": 87, "on_the_dopant_percent": 16, "on_its_neighbours_percent": 9, "can_hold_electrons": 1}, {"spin": "minority", "mean_eV": 0.12, "range_eV": [0.09, 0.19], "filled_percent": 53, "on_the_dopant_percent": 19, "on_its_neighbours_percent": 11, "can_hold_electrons": 1}], "dopant's_own_levels": [{"shell": "p", "lies": "in the valence band", "spin": "minority", "mean_eV": -0.14, "range_eV": [-0.22, -0.06], "filled_percent": 100, "on_the_dopant_percent": 28}], "energies_looked_at_eV": [-0.9, 4.0]}, "no_result": {"HSE06": "It wasn't run in this cell."}}, "run_times": ["PBEsol relaxation of a doped cell in VASP, 6 runs (64 atoms): 180 to 395 s each on 8 vCPUs (AMD EPYC, Intel Xeon).", "r²SCAN relaxation of a doped cell in VASP, 4 runs (64 to 128 atoms): 191 to 2,845 s each on 32 vCPUs (AMD EPYC).", "r²SCAN bands of the doped cell in VASP, 2 runs (128 atoms): 2,654 to 2,715 s each on 32 vCPUs (AMD EPYC).", "r²SCAN bands of the undoped cell in VASP (128 atoms): 1,780 s on 32 vCPUs (AMD EPYC).", "r²SCAN bands of the undoped cell with carriers in a uniform background in VASP (128 atoms): 2,097 s on 32 vCPUs (AMD EPYC).", "TASK bands of the doped cell in VASP (128 atoms): 3,264 s on 32 vCPUs (AMD EPYC).", "TASK bands of the undoped cell in VASP (128 atoms): 1,864 s on 32 vCPUs (Intel Xeon).", "TASK bands of the undoped cell with carriers in a uniform background in VASP (128 atoms): 1,806 s on 32 vCPUs (Intel Xeon).", "LAK bands of the doped cell in VASP (128 atoms): 2,131 s on 32 vCPUs (AMD EPYC).", "LAK bands of the undoped cell in VASP (128 atoms): 2,336 s on 32 vCPUs (AMD EPYC).", "LAK bands of the undoped cell with carriers in a uniform background in VASP (128 atoms): 1,701 s on 32 vCPUs (Intel Xeon).", "r²SCAN stress of the doped cell in VASP (128 atoms): 3,794 s on 32 vCPUs (AMD EPYC).", "r²SCAN stress of the undoped cell in VASP (128 atoms): 1,325 s on 32 vCPUs (Intel Xeon)."]}